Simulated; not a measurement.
{"material": "amorphous SiO₂/largely crystalline HfO₂ with an oxide layer of 75% Ge and 25% Ba", "family": "dipole layers between amorphous silica and largely crystalline hafnia", "design": {"dopant": "Ba", "codopant": "Ge", "share": 75}, "added_cations_1e14_per_cm2": {"Ba": 1.81, "Ge": 5.44}, "method": "Learned potentials made this structure. NEP89 quenched the two films, and PET-MAD relaxed them, and then, with every mass set to 25 u, melted the middle of the stack at 5000 K, held it at 3200 K for 4.5 ps, cooled it to 1400 K in 9 ps and then to 100 K, and relaxed it. r²SCAN at 500 eV (PAW, Γ point, dipole correction) then relaxed it for up to 12 steps, towards 0.12 eV/Å. Atoms tagged 0 stayed where the potentials put them, and those tagged 2 moved as one body. The undoped stacks' and crystalline oxides' values were calculated beforehand in the DFT code, with the same PAW files. A threshold shift is the vacuum step of a blank, which is the same stack with a layer of HfO₂, less this stack's.", "check_against_measurements": "This method missed its check: for six elements, differences between mean shifts were 0.32 V off, where 0.25 was allowed and predicting no change gives 0.44. That supports a large change's direction, and not its size. The other quantities are unchecked. No measured shift was compared for Ba. No measured shift was compared for Ge.", "limits": "There is no silicon channel, gate metal or fixed charge, and the layer was put at the interface by hand. The potentials have no explicit long-range electrostatics. PET-MAD's energies favour large dipoles more than r²SCAN's do, so it probably exaggerates differences between layers. The slab's free faces can set its gap. The melt's height is fixed by an assumed volume for each oxide, which the added thickness mostly repeats.", "note": "This is one small glass. Its step scatters from glass to glass by 0.6 to 1.2 V, depending on the layer, so only the mean of many is a prediction. A state's shares are as the DFT code divides it among the atoms, and another division would give other shares.", "zero_of_the_shifts": "The blank only adds HfO₂ to HfO₂, which should shift nothing, yet its vacuum step lies 0.26 ± 0.05 V from that of the stack with no layer, for an unknown cause. So the zero of these shifts is unsure by about that much, and those from the blank were mostly more negative than the measured ones.", "threshold_shift_of_all_cells_V": {"mean": -0.513, "standard_error": 0.077, "cells": 126, "mean_from_the_stack_with_no_layer": -0.243}, "r2SCAN": {"vacuum_step_hafnia_less_silica_eV": -1.013, "slab_gap_eV": 4.264, "highest_filled_state_shares": {"O": 0.95, "Si": 0.0, "Hf": 0.03, "Ge": 0.01, "Ba": 0.0}, "lowest_empty_state_shares": {"O": 0.62, "Si": 0.04, "Hf": 0.07, "Ge": 0.25, "Ba": 0.02}, "threshold_shift_V": -0.325, "largest_force_left_eV_per_angstrom": 0.059, "dopants": {"Ba": {"effective_coordination_number": 5.75, "oxygen_bond_angstrom": 2.691, "share_of_its_oxygens_on_Si": 0.67, "share_of_its_oxygens_on_Hf": 0.17}, "Ge": {"effective_coordination_number": 3.93, "oxygen_bond_angstrom": 1.752, "share_of_its_oxygens_on_Si": 0.28, "share_of_its_oxygens_on_Hf": 0.33}}, "Si_O_Si_bridges": 43, "oxygens_on_one_Si": 10, "O_O_bonds": 0}, "structure_from_the_learned_potentials": {"cell_angstrom": [10.5, 10.5, 30.0], "elements": "O Si O O O O Si O O O Si O O O Si O O Si O Si O Si O O O Si O Si Si O Si Si O O O O Si O O O O O Si O O O O O Si Si Si Si O O O O O O O O Si O O Si Si Si O O Si O Si O Hf O O O Hf Hf Hf O O O Hf Hf O O O Hf Hf O O Hf O O O O Hf O O Hf Hf Hf O O O O O O Hf O Hf O O O O O Hf O Hf Hf O Hf O Hf O O O O O O Hf O Hf O O O O O Hf Hf O O O O O O Ge O O O O O O O O Ge O Ge Ge O Ba Ge Ba Ge O O", "tags": "1010111101100101101110101000101111011100001000010010101001000001011011002222222111221221121211111221122211222111212121212121212122112212121112111111111111111111111111", "positions_angstrom": [[6.218, 1.9, 13.49], [9.276, 6.598, 9.147], [1.4, 10.273, 10.791], [2.996, 5.014, 5.43], [8.763, 0.615, 11.183], [8.213, 8.508, 11.495], [2.926, 7.619, 17.644], [10.186, 9.64, 12.781], [1.563, 6.036, 7.16], [8.625, 6.181, 10.587], [1.016, 10.484, 12.356], [9.256, 2.443, 7.714], [2.486, 1.594, 9.154], [7.595, 10.11, 13.421], [8.118, 1.306, 7.603], [6.246, 0.384, 11.33], [0.928, 5.69, 10.9], [5.619, 5.34, 8.701], [3.531, 0.86, 11.63], [2.82, 0.382, 10.212], [7.793, 4.108, 13.416], [3.418, 9.474, 7.684], [3.384, 1.592, 14.362], [8.483, 7.932, 8.628], [4.889, 10.13, 13.498], [4.455, 5.193, 6.132], [5.246, 6.572, 5.77], [1.819, 4.564, 6.497], [6.224, 0.359, 12.971], [4.248, 5.209, 7.79], [3.488, 0.437, 13.246], [0.83, 4.057, 10.612], [1.683, 6.26, 13.438], [10.074, 3.419, 11.475], [0.328, 7.123, 9.093], [6.366, 6.634, 11.976], [8.67, 9.857, 12.218], [2.186, 3.904, 11.606], [0.644, 3.569, 9.001], [4.739, 2.2, 7.847], [10.146, 8.079, 6.719], [4.772, 8.794, 7.108], [7.968, 6.958, 11.852], [6.522, 4.073, 8.181], [7.016, 1.912, 6.569], [3.622, 9.763, 9.286], [6.17, 6.789, 8.228], [7.175, 2.806, 11.22], [5.922, 2.996, 7.09], [5.887, 7.631, 6.855], [7.382, 1.313, 10.611], [8.675, 8.676, 7.203], [2.212, 9.895, 13.324], [8.685, 10.321, 7.251], [0.952, 1.531, 12.762], [0.257, 4.085, 6.394], [2.465, 3.141, 7.018], [2.626, 8.142, 16.197], [2.119, 8.528, 7.537], [7.323, 1.287, 9.018], [10.026, 3.853, 7.847], [3.101, 0.407, 6.951], [5.366, 3.873, 5.83], [5.166, 5.569, 11.708], [0.922, 7.451, 7.6], [6.637, 3.249, 12.696], [5.344, 4.244, 12.63], [9.201, 5.213, 8.248], [2.097, 5.566, 12.073], [5.303, 5.099, 10.206], [3.167, 1.871, 7.698], [7.318, 8.254, 6.365], [9.712, 2.326, 23.041], [8.357, 9.33, 24.501], [3.107, 5.826, 24.511], [8.357, 5.826, 24.503], [9.725, 5.825, 23.034], [7.056, 4.073, 24.14], [9.725, 9.327, 23.032], [9.546, 5.761, 20.814], [4.155, 2.246, 20.915], [7.03, 9.335, 20.694], [1.81, 7.576, 24.141], [7.062, 7.576, 24.132], [1.511, 7.529, 18.59], [8.299, 0.59, 22.551], [5.907, 2.328, 24.569], [0.799, 1.884, 18.438], [8.002, 7.502, 20.37], [3.049, 4.068, 22.56], [9.09, 4.39, 18.566], [1.802, 0.578, 24.148], [1.613, 9.149, 20.821], [4.272, 9.314, 20.976], [6.977, 5.672, 20.407], [2.174, 1.639, 17.054], [5.558, 9.441, 19.34], [0.655, 2.326, 24.57], [5.578, 4.074, 22.756], [5.364, 2.229, 18.786], [2.721, 3.874, 20.403], [4.473, 5.826, 23.038], [0.329, 4.074, 22.758], [5.917, 5.831, 24.561], [10.429, 2.825, 16.602], [9.374, 2.368, 20.93], [3.061, 7.578, 22.557], [5.577, 0.58, 22.756], [4.461, 2.328, 23.048], [9.465, 7.567, 18.933], [2.88, 0.45, 20.454], [4.306, 6.066, 20.769], [5.918, 9.325, 24.562], [9.83, 0.021, 16.092], [5.588, 7.578, 22.744], [6.742, 0.495, 18.787], [7.056, 0.579, 24.14], [6.954, 2.565, 20.108], [4.472, 9.328, 23.04], [0.18, 9.265, 19.353], [3.098, 2.329, 24.529], [2.818, 7.549, 20.514], [8.3, 4.067, 22.552], [8.259, 4.056, 20.482], [0.666, 5.83, 24.565], [1.618, 0.064, 18.834], [3.106, 9.329, 24.512], [1.733, 5.798, 20.453], [0.329, 0.58, 22.757], [3.048, 0.59, 22.562], [5.373, 5.742, 19.007], [0.313, 4.099, 14.179], [1.804, 4.073, 24.147], [8.349, 2.328, 24.52], [1.679, 2.099, 20.348], [0.34, 7.577, 22.748], [6.485, 4.361, 17.932], [8.312, 7.578, 22.547], [8.152, 0.704, 20.332], [0.286, 5.74, 18.935], [9.655, 0.584, 18.955], [0.665, 9.324, 24.564], [4.23, 3.967, 19.102], [9.45, 9.358, 20.907], [6.383, 7.599, 18.893], [1.254, 3.926, 18.843], [9.273, 1.58, 15.783], [6.249, 6.168, 14.939], [3.749, 8.446, 18.791], [4.873, 2.312, 16.804], [4.252, 0.569, 18.983], [3.679, 6.136, 11.938], [7.899, 2.39, 16.612], [8.628, 6.665, 13.338], [3.831, 6.26, 17.691], [8.026, 4.068, 17.155], [8.631, 5.132, 15.892], [10.311, 2.815, 13.112], [0.865, 4.182, 15.852], [2.619, 3.906, 15.681], [3.865, 6.175, 14.92], [3.355, 2.29, 15.994], [0.34, 8.076, 15.023], [7.714, 5.554, 14.43], [9.13, 1.912, 14.042], [0.647, 5.643, 16.779]]}, "structure_after_r2SCAN": {"cell_angstrom": [10.5, 10.5, 30.0], "elements": "O Si O O O O Si O O O Si O O O Si O O Si O Si O Si O O O Si O Si Si O Si Si O O O O Si O O O O O Si O O O O O Si Si Si Si O O O O O O O O Si O O Si Si Si O O Si O Si O Hf O O O Hf Hf Hf O O O Hf Hf O O O Hf Hf O O Hf O O O O Hf O O Hf Hf Hf O O O O O O Hf O Hf O O O O O Hf O Hf Hf O Hf O Hf O O O O O O Hf O Hf O O O O O Hf Hf O O O O O O Ge O O O O O O O O Ge O Ge Ge O Ba Ge Ba Ge O O", "tags": "1010111101100101101110101000101111011100001000010010101001000001011011002222222111221221121211111221122211222111212121212121212122112212121112111111111111111111111111", "positions_angstrom": [[6.095, 1.76, 13.441], [9.276, 6.598, 9.147], [1.352, 10.184, 10.668], [2.996, 5.014, 5.43], [8.732, 0.506, 11.155], [8.1, 8.409, 11.493], [2.993, 7.19, 17.439], [10.153, 9.451, 12.668], [1.563, 6.036, 7.16], [8.602, 6.134, 10.558], [0.982, 10.285, 12.248], [9.256, 2.443, 7.714], [2.486, 1.594, 9.154], [7.563, 10.021, 13.397], [8.118, 1.306, 7.603], [6.224, 0.269, 11.278], [0.878, 5.611, 10.909], [5.619, 5.34, 8.701], [3.5, 0.741, 11.589], [2.776, 0.345, 10.175], [7.701, 3.957, 13.407], [3.418, 9.474, 7.684], [3.321, 1.274, 14.284], [8.483, 7.932, 8.628], [4.873, 9.893, 13.377], [4.455, 5.193, 6.132], [5.246, 6.572, 5.77], [1.819, 4.564, 6.497], [6.175, 0.218, 12.919], [4.248, 5.209, 7.79], [3.459, 0.172, 13.144], [0.8, 3.983, 10.6], [1.717, 6.042, 13.442], [10.061, 3.261, 11.397], [0.328, 7.123, 9.093], [6.337, 6.505, 12.002], [8.626, 9.747, 12.19], [2.176, 3.807, 11.538], [0.644, 3.569, 9.001], [4.739, 2.2, 7.847], [10.146, 8.079, 6.719], [4.772, 8.794, 7.108], [7.928, 6.852, 11.849], [6.522, 4.073, 8.181], [7.016, 1.912, 6.569], [3.622, 9.763, 9.286], [6.17, 6.789, 8.228], [7.114, 2.706, 11.217], [5.922, 2.996, 7.09], [5.887, 7.631, 6.855], [7.357, 1.226, 10.604], [8.675, 8.676, 7.203], [2.189, 9.625, 13.148], [8.685, 10.321, 7.251], [0.956, 1.32, 12.697], [0.257, 4.085, 6.394], [2.465, 3.141, 7.018], [2.698, 7.717, 15.995], [2.119, 8.528, 7.537], [7.323, 1.287, 9.018], [10.026, 3.853, 7.847], [3.101, 0.407, 6.951], [5.366, 3.873, 5.83], [5.13, 5.473, 11.684], [0.922, 7.451, 7.6], [6.545, 3.12, 12.684], [5.259, 4.137, 12.609], [9.201, 5.213, 8.248], [2.091, 5.448, 12.031], [5.315, 5.02, 10.188], [3.167, 1.871, 7.698], [7.318, 8.254, 6.365], [9.822, 1.835, 22.791], [8.468, 8.838, 24.251], [3.217, 5.334, 24.261], [8.467, 5.334, 24.253], [9.835, 5.333, 22.784], [7.166, 3.582, 23.89], [9.835, 8.836, 22.782], [9.636, 5.282, 20.585], [4.279, 1.755, 20.64], [7.127, 8.858, 20.451], [1.92, 7.084, 23.891], [7.172, 7.085, 23.882], [1.598, 7.084, 18.392], [8.409, 0.098, 22.301], [6.018, 1.837, 24.319], [0.831, 1.431, 18.284], [8.087, 7.023, 20.135], [3.159, 3.577, 22.31], [9.186, 3.914, 18.36], [1.913, 0.086, 23.898], [1.722, 8.671, 20.598], [4.39, 8.832, 20.73], [7.068, 5.191, 20.175], [2.269, 1.261, 16.972], [5.668, 8.964, 19.085], [0.765, 1.835, 24.32], [5.688, 3.582, 22.506], [5.43, 1.756, 18.628], [2.803, 3.412, 20.17], [4.583, 5.335, 22.788], [0.439, 3.582, 22.508], [6.027, 5.34, 24.311], [10.514, 2.406, 16.397], [9.491, 1.884, 20.657], [3.172, 7.087, 22.307], [5.687, 0.089, 22.506], [4.571, 1.836, 22.798], [9.541, 7.097, 18.699], [2.975, -0.052, 20.194], [4.408, 5.588, 20.544], [6.028, 8.833, 24.312], [9.904, -0.344, 15.797], [5.698, 7.086, 22.494], [6.834, 0.036, 18.562], [7.166, 0.088, 23.89], [7.045, 2.085, 19.907], [4.582, 8.836, 22.79], [0.274, 8.782, 19.141], [3.209, 1.838, 24.279], [2.933, 7.079, 20.283], [8.41, 3.576, 22.302], [8.342, 3.573, 20.252], [0.776, 5.338, 24.315], [1.678, -0.405, 18.607], [3.216, 8.838, 24.262], [1.838, 5.338, 20.233], [0.439, 0.089, 22.507], [3.158, 0.098, 22.312], [5.463, 5.278, 18.786], [0.363, 3.85, 14.06], [1.914, 3.582, 23.897], [8.459, 1.837, 24.27], [1.792, 1.616, 20.135], [0.45, 7.085, 22.498], [6.564, 3.916, 17.726], [8.422, 7.087, 22.297], [8.24, 0.222, 20.091], [0.372, 5.288, 18.748], [9.713, 0.074, 18.705], [0.775, 8.832, 24.314], [4.3, 3.516, 18.874], [9.541, 8.869, 20.676], [6.475, 7.12, 18.659], [1.311, 3.463, 18.662], [9.324, 1.216, 15.57], [6.338, 6.103, 15.028], [3.829, 8.019, 18.561], [4.971, 1.922, 16.626], [4.343, 0.08, 18.723], [3.644, 6.054, 11.846], [7.969, 1.977, 16.442], [8.628, 6.499, 13.296], [3.886, 5.822, 17.503], [8.106, 3.651, 16.965], [8.694, 4.8, 15.779], [10.309, 2.597, 13.001], [0.928, 3.811, 15.722], [2.677, 3.541, 15.587], [3.947, 5.728, 14.826], [3.417, 1.934, 15.908], [0.382, 7.774, 14.884], [7.723, 5.4, 14.422], [9.088, 1.704, 13.872], [0.716, 5.259, 16.644]]}, "run_times": ["melt and quench of 2 cells with the learned potential PET-MAD, 64 runs (166 atoms): 2,185 to 6,612 s each on 4 vCPUs (AMD EPYC, Intel Xeon).", "r²SCAN relaxation, 128 runs (166 atoms): 106 to 1,053 s each on 16 vCPUs (AMD EPYC, Intel Xeon).", "HSE06 single point, 4 runs (166 atoms): 388 to 528 s each on 16 vCPUs (AMD EPYC)."]}